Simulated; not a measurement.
{"formula": "Ni5S4", "space_group": "I-42m", "property": "electric field gradients and quadrupole couplings", "method": {"name": "r²SCAN", "program": "our DFT code", "known_error": "In our tests on 74 crystals, none a known magnet or with a U, 83 quadrupole couplings lay typically 10% from the measured ones, but small ones can be far off, and in four salts with nearly degenerate d orbitals Fe's Mössbauer splittings were mostly 1.6 to 3 times too large."}, "notes": ["The gradients are for atoms at rest. Vzz is the tensor's principal value of largest size. A coupling is the size of eQVzz/h, for the isotope's tabulated quadrupole moment Q (Stone, IAEA, INDC(NDS)-0833, 2021). A site's number counts its element's sites in the structure's order.", "The gradients are those of the magnetic state, whose order, uneven filling of the orbitals or slight distortion can give a site a gradient or an asymmetry that the structure's symmetry forbids. Where it makes a site's atoms differ, the largest is given. An NQR line leaves out the hyperfine field of that order, which would split it."], "caution": "Some of these results are doubtful; see the notes after them.", "values": {"sites": {"Ni1": {"Vzz_1e21_V_per_m2": -1.13, "asymmetry": 0.0, "isotope": "61Ni", "quadrupole_coupling_size_MHz": 4.43, "highest_NQR_line_MHz": 2.22}, "Ni2": {"Vzz_1e21_V_per_m2": -0.63, "asymmetry": 0.2, "isotope": "61Ni", "quadrupole_coupling_size_MHz": 2.45, "highest_NQR_line_MHz": 1.24}, "Ni3": {"Vzz_1e21_V_per_m2": -1.1, "asymmetry": 0.41, "isotope": "61Ni", "quadrupole_coupling_size_MHz": 4.3, "highest_NQR_line_MHz": 2.21}, "S": {"Vzz_1e21_V_per_m2": 4.64, "asymmetry": 0.06, "Vzz_axis": "towards a neighbouring Ni", "isotope": "33S", "quadrupole_coupling_size_MHz": 7.79, "highest_NQR_line_MHz": 3.9}}}, "structure": {"cell": {"a": 4.998, "c": 10.398}, "sites": [["Ni", "2a", 0, 0, 0], ["Ni", "4c", 0, 0.5, 0], ["Ni", "4e", 0, 0, 0.2347], ["S", "8i", 0.2349, 0.2349, 0.3724]], "relaxed_in": "r²SCAN", "starting_structure": "a calculated one from the Alexandria database"}, "ground_state": {"method": "r²SCAN", "program": "our DFT code", "energy_above_hull_meV_per_atom": 62, "magnetic_order": "ferromagnetic", "kind_of_order_is_decided_in_this_method": false}, "notes_on_the_results": {"notes": ["Among the atoms of S, Vzz lies along 4 different directions.", "By Löwdin's projections, S's p orbital along the axis of Vzz holds 1.50 electrons, and the two across it 1.59 each on average. These counts move charge from anions to cations, so they compare only between sites with like neighbours, and to about 0.03 electron. In our tests an imbalance of under 0.2 electron followed the gradient poorly.", "The gradient at Ni1, Ni2 and Ni3 is less sure than the known error says. In our repeats of gradients over 0.3 × 10²¹ V/m² that passed our other checks, our DFT code's and VASP's sizes differed by over a quarter at 17 of 48 sites of Ni and 12 of 44 of Ir, against 4% of all others.", "At Ni1, Ni2 and Ni3, a coarser mesh of k-points may change the gradient by up to a quarter, or by 0.04 × 10²¹ V/m² where it is small.", "The remaining notes are on the crystal's structure and ground state.", "The magnetic order is undecided, since the lowest states are too close to rank with confidence. DFT often gives a metal weak moments that the real one lacks, so this one's may not be real."]}, "run_times": {"this_property": ["Our DFT code, r²SCAN single point with electric field gradients, 2 runs (9 atoms, spin-polarised): 55 s (1,600 k-points) and 88 s (3,200 k-points) on 16 vCPUs (AMD EPYC).", "Our DFT code, r²SCAN single point (9 atoms, 784 k-points, spin-polarised): 2.1 min on 4 vCPUs (AMD EPYC).", "Together these used 46 vCPU-minutes."]}}